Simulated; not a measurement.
{"title": "Diffusion of Cd through ordered TiAlN₂, by N vacancies", "series": ["Cd in conducting nitrides, on a non-metal's site", "Guests in ordered TiAlN₂, on the N site"], "method": "Plane-wave PAW DFT in our DFT code, in a neutral periodic cell of the ideal crystal, of fixed size, at 0 K, with no zero-point energy or spin–orbit coupling. The learned potential PET-OMat-S 1.0 proposed starting structures, and gives none of the values. r²SCAN relaxed them with quicker settings: a 2×2×2 k-mesh, a smearing of 0.2 eV, coarser grids, larger cores for a host's late metals, and plane waves that fade out around 390 eV. r²SCAN's energies are single points at those structures, on a 6×6×6 mesh (interpolated from a coarser one) with that cutoff at 510 eV and a search for lower electronic and magnetic states, and are extrapolated from a smearing of 0.1 eV to none. PBEsol, RPBE and optB86b-vdW gave single points on the coarse mesh, with spin only where r²SCAN has moments and with those structures stretched to each one's own lattice, and take r²SCAN's correction for the mesh.", "search": "The potential found 14 forms and tried 77 paths between them. r²SCAN then made 16 relaxations, screened the saddles that could matter by single points, and made 6 climbing-image elastic bands, from bent starts. No saddle's vibrations were calculated. The search allows one vacancy, within 5.1 Å of the guest, and at most one host atom on a wrong site, so it leaves out clusters of vacancies. This is diffusion through the perfect lattice, while in a real film grain boundaries are often much faster.", "definitions": "The migration barrier is the highest saddle of the lowest path found on which the guest can travel without end, over the defect's lowest form. The pair has to travel as a whole, so the vacancy must also get round the guest, or leave it and come back. A binding energy is positive where the two attract. The activation energies are the highest saddle over the lone guest on its site, with and without the cost of making the vacancy, and hold at low temperature while few guests are paired. But where a vacancy costs less than the binding energy, most guests on these sites are paired in equilibrium, so the one with equilibrium vacancies counts from the pair, and equals the migration barrier. Clusters aren't allowed for. A guest that prefers another sort of site has to pay that difference too. A removed host atom joins its own pure element (hexagonal close-packed Ti; face-centred cubic Al; N₂ gas), so energies for different sites aren't for one equilibrium. A relaxation volume is by how much the defect would swell the crystal at a fixed shape (which the bulk modulus also assumes), and directions are on the conventional cell's three axes.", "known_errors": "Against measurements, the main method's activation energies with equilibrium vacancies, taken at a pure element's chemical potential or midway between the two and not at these records' narrower limits, were 51% off on average (2.25 eV, and at worst 101% too high, for Mo in MoSi₂) for 10 cases in TiC, ZrC, NbC, NiAl, MoSi₂, TiSi₂, CoSi₂ and TiN, and 9 were too high. That misses our mark for the values. The other functionals erred alike. The cell's size and the search's limits explain a part. The rest, which wasn't tested, is probably that real samples are off stoichiometry, and diffuse by clusters of defects or along boundaries. So diffusion in a real film may be many decades faster. The barrier wasn't checked apart from the other terms. In tests, a final mesh 1.6 times as dense moved 9 barriers by 0.01 eV on average (0.4% of their size, and 0.03 eV at most), and 21 vacancies' formation energies by 0.03 eV on average (1.4% of their size, and 0.13 eV at most). Cells of twice the size moved 14 barriers by 0.09 eV on average (3.0% of their size, and 0.39 eV at most), and 12 vacancies' formation energies by 0.07 eV on average (2.3% of their size, and 0.29 eV at most). VASP in our DFT code's place moved 7 barriers by 0.01 eV on average (0.3% of their size, and 0.02 eV at most), and 4 vacancies' formation energies by 0.01 eV on average (0.3% of their size, and 0.02 eV at most). The search can miss a lower path or form. Of 53 routes that a test searched again, twice as hard and with other potentials, 4 ended with a saddle or a resting form over 0.1 eV lower, and 2 with one that much higher, by up to 23% of the barrier. Binding energies are less sure in proportion. The denser mesh moved 7 of them by 0.03 eV on average (9% of their size, and 0.06 eV at most), and the larger cells moved 10 by 0.04 eV (10%, and 0.14 eV at most).", "host": {"name": "ordered TiAlN₂", "structure": "rock salt with its two metals in the γ-LiFeO₂ order, as a model of the random alloy", "space_group": "I4_1/amd (141)", "r²SCAN lattice constants, Å": [4.155, 4.155, 8.316], "r²SCAN bulk modulus, GPa": 278, "supercell": "128 sites, at least 11.75 Å from their images", "formation energy, eV per atom": {"r²SCAN": -1.56, "PBEsol": -1.51, "RPBE": -1.14, "optB86b-vdW": -1.54}, "r²SCAN mean Bader charges, e": {"Ti": 1.85, "Al": 2.54, "N": -2.19}}, "values": {"migration barrier, eV": {"r²SCAN": 3.82, "PBEsol": 3.36, "RPBE": 3.23, "optB86b-vdW": 3.42}, "vacancy's formation energy, eV": {"against pure N": {"r²SCAN": 4.14, "PBEsol": 3.79, "RPBE": 3.1, "optB86b-vdW": 3.96}}, "activation energy with equilibrium vacancies, eV": {"against pure N": {"r²SCAN": 6.42, "PBEsol": 6.14, "RPBE": 5.11, "optB86b-vdW": 6.23}}, "binding energy of the lowest pair, eV": {"r²SCAN": 1.54, "PBEsol": 1.01, "RPBE": 1.22, "optB86b-vdW": 1.15}, "activation energy at a fixed concentration of vacancies, eV": {"r²SCAN": 2.28, "PBEsol": 2.35, "RPBE": 2.01, "optB86b-vdW": 2.27}, "r²SCAN binding energy of a pair 5.09 Å apart, partly with the quicker settings, eV": -0.02, "directions": "That barrier is for travel within the (0 0 1) plane or any equivalent. A vacancy that goes further than 5.1 Å from the guest wasn't tried, and might open more directions at that barrier.", "migration barrier in all three dimensions (an upper bound), eV": {"r²SCAN": 3.83, "PBEsol": 3.58, "RPBE": 3.33, "optB86b-vdW": 3.62}, "agreement": "r²SCAN, PBEsol, RPBE and optB86b-vdW put the migration barrier from 3.23 to 3.82 eV, a spread of 15% of r²SCAN's value."}, "rates": {"about": "Each is log₁₀ of a rate in s⁻¹, as ν exp(−E/kT) with that functional's energy. ν is 11 THz, the frequency in a sine-shaped well of the limiting hop's r²SCAN height, length and mass. That leaves out the entropy and the number of equivalent hops, which can add two or more decades, and an error of 0.1 eV is 0.75 decades at 400 °C.", "one pair's passages over the highest saddle": {"100 °C": {"r²SCAN": -38.5, "PBEsol": -32.4, "RPBE": -30.6, "optB86b-vdW": -33.2}, "400 °C": {"r²SCAN": -15.5, "PBEsol": -12.1, "RPBE": -11.2, "optB86b-vdW": -12.6}, "800 °C": {"r²SCAN": -4.9, "PBEsol": -2.8, "RPBE": -2.1, "optB86b-vdW": -3.0}}}, "the lowest form, in r²SCAN": {"form": "The guest is on a site of N, 0.43 Å from its centre. Empty site: N (2.4 Å from the guest).", "guest's nearest atoms' distances, Å": {"Al": [2.25, 2.27, 2.6], "Ti": [2.4, 2.4, 2.56, 2.92, 2.92], "N": [2.81, 2.81, 2.88, 2.89, 2.89]}, "guest's Bader charge, e": -1.44, "guest's Bader volume, Å³": 19.7, "guest's moment, μB": -0.01, "relaxation volume, Å³": 19.1, "atoms around the guest (x y z from it, Å)": "Al 0.00 2.21 -0.45; Al 0.00 -0.57 2.19; Ti -2.33 -0.45 -0.35; Ti 2.33 -0.45 -0.35; Ti 0.00 -0.45 -2.52; Al 0.00 -2.58 -0.32; N -2.16 1.74 -0.46; N 2.16 1.74 -0.46; N -2.12 -0.44 1.91; N 2.12 -0.44 1.91; N 0.00 1.73 -2.31; Ti -1.78 1.62 1.66; Ti 1.78 1.62 1.66; N 0.00 -2.47 1.71; N -2.08 -0.40 -2.49; N 2.08 -0.39 -2.49; N -2.11 -2.48 -0.41; N 2.12 -2.48 -0.41; N 0.00 -2.48 -2.30"}, "the highest saddle, in r²SCAN": {"on a hop in which": "an atom of N moves 3.02 Å", "guest's nearest atoms' distances, Å": {"Ti": [2.37, 2.47, 2.68], "Al": [2.37, 2.41, 2.44], "N": [2.54, 2.59, 2.66, 2.74, 2.88, 2.91, 2.96, 2.97]}, "guest's moment, μB": 0.0, "relaxation volume, Å³": 22.9, "atoms around the guest (x y z from it, Å)": "Ti 2.37 0.11 0.03; Al -0.67 0.03 2.28; Al -0.59 -2.34 -0.05; Al -0.60 2.36 -0.05; Ti -0.58 -0.02 -2.40; N 1.45 2.08 -0.12; N 1.61 -2.03 -0.13; N 1.61 0.00 2.12; Ti -2.68 0.01 -0.05; N 1.56 0.01 -2.25; N -0.52 -2.07 1.93; N -0.53 2.09 1.95; N -0.52 -2.09 -2.04; N -0.54 2.09 -2.05; Al 1.47 2.03 -2.12; Ti 1.56 -2.07 2.04; N -2.59 -2.07 -0.14; Al 1.54 -2.04 -2.10; Ti 1.57 2.09 2.04; N -2.59 2.09 -0.14; N -2.62 0.01 2.16; N -2.59 0.00 -2.24"}, "path": {"about": "Energies here are r²SCAN's with the quicker settings, over form A, which is the lowest with the final ones. These hops can be repeated without end, and each round advances the guest by 2.94 Å along [1 1 0] on average.", "forms": {"A": {"energy, eV": 0.0, "form": "The guest is on a site of N, 0.43 Å from its centre. Empty site: N (2.4 Å from the guest)."}, "B": {"energy, eV": 0.48, "form": "The guest is on a site of N, 0.32 Å from its centre. Empty site: N (2.6 Å from the guest)."}, "C": {"energy, eV": 1.17, "form": "The guest is on a site of N, 0.25 Å from its centre. Empty site: N (2.7 Å from the guest)."}, "D": {"energy, eV": 0.99, "form": "The guest is on a site of N, 0.36 Å from its centre. Empty site: N (2.6 Å from the guest)."}, "E": {"energy, eV": 1.57, "form": "The guest is on a site of N, 0.13 Å from its centre. Empty site: N (5.0 Å from the guest)."}, "F": {"energy, eV": 0.66, "form": "The guest is on a site of N, 0.48 Å from its centre. Empty or shared sites: Ti (1.6 Å from the guest), N (3.7 Å from the guest). An atom of Ti (2.4 Å from the guest) lies off the sites, 2.16 Å from an atom of N."}}, "hops": [{"from": "B", "to": "C", "in which": "the guest moves 2.45 Å", "top, eV": null, "note": "Its top wasn't converged in DFT, but was judged to lie below the highest."}, {"from": "C", "to": "D", "in which": "an atom of N moves 2.89 Å", "top, eV": null, "note": "Its top wasn't converged in DFT, but was judged to lie below the highest."}, {"from": "D", "to": "E", "in which": "an atom of N moves 2.75 Å", "top, eV": null, "note": "Its top wasn't converged in DFT, but was judged to lie below the highest."}, {"from": "E", "to": "F", "in which": "an atom of N moves 3.02 Å", "top, eV": 3.86}, {"from": "F", "to": "E", "in which": "an atom of N moves 3.02 Å", "top, eV": 3.86}, {"from": "E", "to": "D", "in which": "an atom of N moves 2.75 Å", "top, eV": null, "note": "Its top wasn't converged in DFT, but was judged to lie below the highest."}, {"from": "D", "to": "D", "in which": "the guest moves 2.24 Å", "top, eV": null, "note": "Its top wasn't converged in DFT, but was judged to lie below the highest."}, {"from": "D", "to": "C", "in which": "an atom of N moves 2.89 Å", "top, eV": null, "note": "Its top wasn't converged in DFT, but was judged to lie below the highest."}, {"from": "C", "to": "B", "in which": "the guest moves 2.45 Å", "top, eV": null, "note": "Its top wasn't converged in DFT, but was judged to lie below the highest."}]}, "run_times": ["r²SCAN relaxation of the perfect supercell, in our DFT code (128 atoms): 61 s on 16 vCPUs (AMD EPYC).", "r²SCAN single points at the full cutoff, on the fine mesh with a search for lower electronic states, and on the coarse mesh, in our DFT code, 2 runs (127 to 128 atoms): 960 to 1,826 s each on 16 vCPUs (AMD EPYC).", "single points in PBEsol, RPBE, optB86b-vdW, in our DFT code, 2 runs (127 to 128 atoms): 66 to 77 s each on 8 vCPUs (AMD EPYC).", "relaxations of a reference crystal or molecule in each functional, in our DFT code, 10 runs (1 to 8 atoms): 6 to 107 s each on 8 vCPUs (AMD EPYC, Intel Xeon).", "a search for forms and paths with the learned potential PET-OMat-S 1.0, which only proposes structures (127 atoms): 1,275 s on 8 vCPUs (AMD EPYC).", "a stretch of the search for the lowest path, which is many r²SCAN relaxations and elastic bands, in our DFT code (127 atoms): 255 s on one H100.", "r²SCAN single points at the full cutoff, on the fine mesh with a search for lower electronic states, and on the coarse mesh, in our DFT code, 5 runs (127 to 128 atoms): 43 to 75 s each on one H100.", "single points in PBEsol, RPBE, optB86b-vdW, in our DFT code, 2 runs (127 to 128 atoms): 13 to 41 s each on one H100.", "a search for single sites' forms with the learned potential PET-OMat-S 1.0, which only proposes structures, 2 runs (127 to 128 atoms): 78 to 343 s each on 4 vCPUs (AMD EPYC, Intel Xeon).", "r²SCAN relaxations of one site, in our DFT code, 2 runs (127 to 128 atoms): 63 to 102 s each on 8 vCPUs (AMD EPYC, AMD EPYC 9755)."]}